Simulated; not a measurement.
{"formula": "Pd3Ga2S2", "space_group": "R-3m", "property": "electric field gradients and quadrupole couplings", "method": {"name": "r²SCAN", "program": "dft", "known_error": "In our tests on 74 crystals, 83 quadrupole couplings of various elements lay typically 10% from the measured ones, and within 25% four times in five, though small ones can be far off."}, "notes": ["The gradients are for atoms at rest. Vzz is the tensor's principal value of largest size. A coupling is the size of eQVzz/h, for the isotope's tabulated quadrupole moment Q (Stone, IAEA, INDC(NDS)-0833, 2021). A site's number counts its element's sites in the structure's order."], "caution": "Some of these results are doubtful; see the notes after them.", "structure": {"cell": {"a": 5.66, "c": 12.917}, "sites": [["Pd", "9d", 0.5, 0, 0.5], ["Ga", "3a", 0, 0, 0], ["Ga", "3b", 0, 0, 0.5], ["S", "6c", 0, 0, 0.2945]], "relaxed_in": "r²SCAN", "starting_structure": "a guess, made by putting other elements into a known structure and scaling its cell"}, "values": {"sites": {"Pd": {"Vzz_1e21_V_per_m2": null}, "Ga1": {"Vzz_1e21_V_per_m2": -13.6, "asymmetry": 0.0, "Vzz_axis": "along c", "isotope": "69Ga", "quadrupole_coupling_size_MHz": 56.1, "highest_NQR_line_MHz": 28.0}, "Ga2": {"Vzz_1e21_V_per_m2": 4.93, "asymmetry": 0.0, "Vzz_axis": "along c (towards a neighbouring S)", "isotope": "69Ga", "quadrupole_coupling_size_MHz": 20.4, "highest_NQR_line_MHz": 10.2}, "S": {"Vzz_1e21_V_per_m2": 1.67, "asymmetry": 0.0, "isotope": "33S", "quadrupole_coupling_size_MHz": 2.8, "highest_NQR_line_MHz": 1.4}}}, "ground_state": {"method": "r²SCAN", "program": "dft", "energy_above_hull_meV_per_atom": 251, "magnetic_order": "none"}, "notes_on_the_results": {"notes": ["In 10²¹ V/m², Vzz comes out as −2.94 (asymmetry 0.24) at Pd. That isn't given as a value, since it's what is left of large parts that cancel, on which our codes have disagreed.", "By Löwdin's projections, Ga1's p orbital along the axis of Vzz holds 0.83 electrons, and the two across it 0.48 each on average; Ga2's p orbital along the axis of Vzz holds 0.47 electrons, and the two across it 0.63 each on average. These counts move charge from anions to cations, so they compare only between sites with like neighbours, and to about 0.03 electron. In our tests such counts followed large changes of a gradient, but not always those of about 10%.", "At S, a coarser mesh of k-points may change the gradient by up to a quarter, or by 0.04 × 10²¹ V/m² where it is small."]}, "run_times": {"this_property": ["r²SCAN single point with electric field gradients (7 atoms, 15×15×15 k-mesh): 12 s on 16 vCPUs (AMD EPYC).", "r²SCAN single point with electric field gradients (7 atoms, 12×12×12 k-mesh): 22 s on 4 vCPUs (AMD EPYC).", "r²SCAN single point (7 atoms, 9×9×9 k-mesh): 19 s on 4 vCPUs (AMD EPYC).", "Together these used 5.9 vCPU-minutes."]}}